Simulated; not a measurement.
{"what": "Modifying a surface, as before an etch: added HCl, on bare α-Al₂O₃(1-102)", "coverage": "15 HCl molecules in the cell, which is 12.3 per nm², or 3 for each (1×1) cell of the unreconstructed face", "series": "The coverage changes, through 1, 2, 5, 8, 10 and 15 in the cell.", "method": "Plane-wave PAW DFT in our DFT code, with a smooth cutoff centred on 570 eV, a Γ-centred 2×2 mesh, a dipole correction, and Gaussian smearing of 0.02 eV, extrapolated to zero. Slabs and gases were relaxed in r²SCAN+rVV10. RPBE, rev-vdW-DF2 and HSE06 are single points on the r²SCAN+rVV10 structures and lattice, and of those only rev-vdW-DF2 has dispersion. The cell keeps the untreated lattice, so a modified layer can be strained. Energies have no zero-point, thermal or spin–orbit terms, and none is a barrier. Each slab's energy had a search for lower electronic states, spin-polarised ones included (a lighter one in HSE06). Each gas is the lowest of a few shapes, in each functional's own lowest spin, which needn't be the measured ground state.", "starting_surface": "Al₆₀O₉₀, over 121.7 Å². The slab was cut from the bulk crystal, with 3 layers of five planes, of which the lowest is held. Its back is bare and relaxed.", "search": "Basin hopping with short anneals, on the learned potentials PET-MAD-XS and PET-MAD-S (1.6), which have no spin, tried 26,096 structures, with the added atoms on the surface, in its bonds and beneath it. The lowest structures with other added elements and at a lower coverage (with whole molecules added) were also tried here, first on a learned potential. The structure shown was missed by this coverage's own search, and made by adding whole molecules to a lower coverage's lowest. The surface's own atoms could move, but none was added or lost. A structure didn't count if a molecule had come off (but for a hydride that hydrogen bonds hold), if two like added atoms had bonded, if one lay among the held atoms, or if it stood over 6 Å above the starting top. DFT calculated 19 of them and relaxed 17, with PET-MAD-S choosing the optimiser's steps. The lowest in this cell needn't be the real surface's form, nor one that it can reach.", "known_errors": "This surface's values haven't been checked against measurements. On elemental metals, r²SCAN+rVV10 overbound 14 measured adatoms by a mean 12% of their bonds (0.41 eV), and RPBE erred by 5%. Against nine measured enthalpies of reactions among main-group gases, the bare electronic energies were off by a mean 2% (0.16 eV) in r²SCAN+rVV10, 8% in RPBE, 5% in rev-vdW-DF2 and 2% in HSE06. Against four of tungsten's fluorides, which also lack spin–orbit coupling, r²SCAN+rVV10 overbound by a mean 7% (0.9 eV). Removal energies haven't been checked against measurements, and aren't etch rates. They can jump by several eV between coverages, with how well the hole heals. Of about 1,600 whose remaining atoms another calculation also reached, a fifth were over 10% lower with the rest in its lowest known form. RPBE's removal energies can be far below the others'. In one test each on Si, TiN and HfO₂, relaxing the slabs in RPBE at its own volume raised them by 1, 5 and 19% (up to 0.65 eV), which closed under a fifth of that difference. A second search, twice as hard and from another seed, ended over 0.05 eV a cell above or below the first in 3 of 78 plain overlayers, and in 33 of 76 rebuilt layers. Those 33 differed by a median 3% of the mean reaction energy (0.04 eV), and four by over 10%. On the same structures and one k-point, VASP differed from our DFT code by a mean 0.7% in both 173 reaction energies (0.01 eV) and 100 removal energies (0.03 eV). Lower structures can still have been missed. A rebuilt layer's shift of levels depends on the structure that its search ended in, which all the methods share. In 76 such layers a second search moved it by a mean 22% (0.24 eV) in r²SCAN+rVV10, and by up to 2 eV, with a change of sign. It moved 78 plain overlayers' shifts by a mean 4%, and seven of those by 0.05 to 0.5 eV.", "lowest_structure_in_r²SCAN+rVV10": "Back bonds broken in the cell: 4. Added atoms that lie beneath a neighbour, other than H on N, O or a halogen: 0. Atoms other than H, N, O, S and halogens that lie over 1.2 Å from the starting places that they best match: 1 Al (up to 2.8 Å; 1 lifted by over 1.5 Å, and at most 2.3). Still whole: 5 of the 15 HCl.", "reaction_energies_eV (negative is downhill)": [{"reaction": "HCl(g) → HCl(surface, split or whole)", "mean_from_the_starting_surface": {"r²SCAN+rVV10": -1.13, "RPBE": -0.53, "rev-vdW-DF2": -1.01, "HSE06": -0.85}, "methods_on_its_sign": "they agree", "mean_from_10_to_15_in_the_cell": {"r²SCAN+rVV10": -0.26, "RPBE": 0.03, "rev-vdW-DF2": -0.24, "HSE06": -0.07}}], "taking_off_an_atom": {"about": "The energy to take one atom of the surface into the gas, alone or with ligands from within 5 Å. PET-MAD-S ranked up to 12 unlike atoms that have enough within that reach, mostly with only their own and the nearest others, and DFT relaxed what the easiest of those left behind. That had no further search, so each value is an upper bound on its reaction's energy in this cell. A lone atom was taken from a modified site. Bonds and moves are net changes, since a like atom can drop into the hole. Only these products were tried.", "from_this_surface": [{"leaves_as": "AlCl₃(g)", "its_unpaired_electrons_in_r²SCAN+rVV10": 0, "energy_eV": {"r²SCAN+rVV10": 2.06, "RPBE": -0.24, "rev-vdW-DF2": 1.78, "HSE06": 0.94}, "methods_on_the_sign": "they disagree, though the two with dispersion agree", "bonds_cut": {"Al–O": 1, "Al–Cl": 4, "Cl–H": 2}, "net_bonds_gained_by_the_rest": {"Al–O": -2, "Al–Cl": 1, "Cl–H": 2}, "its_ligands": "It had 3 of its 3 ligands, but by the net change it left 3 of those behind, and took 3 from other atoms.", "atoms_tried": 10, "largest_move_of_the_rest_Å": 5.1}, {"leaves_as": "H₂O(g)", "its_unpaired_electrons_in_r²SCAN+rVV10": 0, "energy_eV": {"r²SCAN+rVV10": 2.21, "RPBE": 0.95, "rev-vdW-DF2": 1.86, "HSE06": 1.75}, "methods_on_the_sign": "they agree", "bonds_cut": {"Al–O": 3, "O–H": 1}, "net_bonds_gained_by_the_rest": {"Al–Cl": 1}, "its_ligands": "It had 1 of its 2 ligands, and took 1 from other atoms.", "atoms_tried": 12, "largest_move_of_the_rest_Å": 2.04}]}, "the_modified_layer": {"about": "All in r²SCAN+rVV10, as means over each group. For the surface's own atoms, two numbers are the values before and after the modification. Bonds are judged by distance. A back bond joins two of the starting surface's atoms, other than H and terminal groups, and counts as broken once it's 25% longer or another atom has gone into it. ICOHP (more negative for a stronger covalent bond, and not a bond energy) and the bond order ICOBI come from our DFT code's own, still provisional projection, and compare only between bonds of the same elements. Bader's charges are left out where their basins are in doubt. Löwdin's depend on the projection, and show only trends.", "added_atoms": [{"atoms": "9 Cl, bonded to 1 Al", "height_over_those_Å": 1.84, "Bader_charge_e": -0.81, "Löwdin_charge_e": -0.3, "Cl–Al": {"length_Å": 2.159, "range_Å": [2.1, 2.22], "ICOHP_eV": -6.9, "ICOBI": 0.76}}, {"atoms": "5 Cl, bonded to 1 H", "height_over_those_Å": 0.2, "Bader_charge_e": -0.34, "Löwdin_charge_e": -0.18, "Cl–H": {"length_Å": 1.297, "ICOHP_eV": -7.67, "ICOBI": 0.87}}, {"atoms": "1 Cl, bonded to 2 Al", "height_over_those_Å": 1.08, "Bader_charge_e": -0.84, "Löwdin_charge_e": -0.15, "Cl–Al": {"length_Å": 2.289, "range_Å": [2.25, 2.32], "ICOHP_eV": -4.99, "ICOBI": 0.55}}, {"atoms": "10 H, bonded to 1 O", "height_over_those_Å": 0.79, "Bader_charge_e": 0.64, "Löwdin_charge_e": 0.41, "H–O": {"length_Å": 0.983, "ICOHP_eV": -8.78, "ICOBI": 0.72}}, {"atoms": "5 H, bonded to 1 Cl", "height_over_those_Å": -0.2, "Bader_charge_e": 0.34, "Löwdin_charge_e": 0.25, "H–Cl": {"length_Å": 1.297, "ICOHP_eV": -7.67, "ICOBI": 0.87}}], "lowest_and_highest_added_atom_over_the_starting_top_Å": [-0.51, 5.31], "mean_distance_to_the_nearest_like_added_atom_Å": {"H": 2.74, "Cl": 3.3}, "the_surface's_atoms": [{"atoms": "8 Al, bonded to 1 Cl of the added atoms", "rise_Å": 0.16, "Bader_charge_e": [2.58, 2.58], "change_of_Löwdin_charge_e": -0.2, "back_bonds_an_atom": {"before": 5.0, "kept": 5.0}, "kept_back_bonds": {"to": "O", "length_Å": [1.869, 1.931], "ICOHP_eV": [-5.0, -4.28], "ICOBI": [0.459, 0.366]}}, {"atoms": "1 lifted Al, bonded to 3 Cl of the added atoms", "rise_Å": 2.28, "Bader_charge_e": [2.58, 2.5], "change_of_Löwdin_charge_e": -0.4, "back_bonds_an_atom": {"before": 5.0, "kept": 1.0, "broken": 4.0}, "kept_back_bonds": {"to": "O", "length_Å": [1.828, 1.773], "ICOHP_eV": [-5.76, -5.73], "ICOBI": [0.529, 0.571]}}, {"atoms": "10 O, bonded to 1 H of the added atoms", "rise_Å": 0.0, "Bader_charge_e": [-1.71, -1.54], "change_of_Löwdin_charge_e": 0.14, "back_bonds_an_atom": {"before": 3.1, "kept": 2.9, "broken": 0.2}, "kept_back_bonds": {"to": "Al", "length_Å": [1.858, 1.939], "ICOHP_eV": [-5.36, -4.18], "ICOBI": [0.487, 0.345]}}], "broken_back_bonds_in_the_cell": 4, "held_by_hydrogen_bonds_alone": {"HCl": 5}}, "levels_eV": {"about": "The edges are the highest filled and lowest empty levels on the mesh, from the vacuum over the top face. The whole slab's are often states of its untreated back, so the upper half's take only levels with a third or more of their weight above about the starting slab's middle, and can jump by 1 eV or more as a level crosses that share. They are a thin slab's, which may be surface states, and aren't the bulk's ionisation energy or electron affinity.", "edges": {"r²SCAN+rVV10": {"before": {"whole_slab": [-6.56, -1.76], "upper_half": [-6.56, -1.76]}, "after": {"whole_slab": [-7.92, -4.38], "upper_half": [-7.92, -3.03]}}, "HSE06": {"before": {"whole_slab": [-7.35, -1.57], "upper_half": [-7.35, -1.57]}, "after": {"whole_slab": [-8.52, -4.28], "upper_half": [-8.52, -2.8]}}}, "rise_of_the_vacuum_level_over_the_held_atoms'_potential": {"r²SCAN+rVV10": 2.68, "RPBE": 2.67, "rev-vdW-DF2": 2.48, "HSE06": 2.77}}, "other_structures": {"others_that_r²SCAN+rVV10_relaxed_to_within_0.01_to_0.2_eV_a_cell": 1, "some_with_other_sites_or_bonds (which needn't be the next lowest)": [{"r²SCAN+rVV10_energy_above_this_one_eV_a_cell": 0.67, "added_atoms": "9 Cl bonded to 1 Al; 9 H bonded to 1 O; 6 Cl bonded to 1 H; 6 H bonded to 1 Cl. Broken bonds of the surface's own: 0."}, {"r²SCAN+rVV10_energy_above_this_one_eV_a_cell": 1.93, "added_atoms": "15 H bonded to 1 O; 10 Cl bonded to 1 Al; 4 Cl bonded to 1 Al, with at least one of those over 0.6 Å above it; 1 Cl bonded to 2 Al, with at least one of those over 0.6 Å above it. Broken bonds of the surface's own: 25."}, {"r²SCAN+rVV10_energy_above_this_one_eV_a_cell": 2.38, "added_atoms": "8 H bonded to 1 Cl; 6 Cl bonded to 1 H; 6 H bonded to 1 O; 5 Cl bonded to 1 Al; 4 Cl bonded to 1 Al and 1 H; 1 H bonded to 2 Cl. Broken bonds of the surface's own: 0."}]}, "structure": {"about": "Relaxed in r²SCAN+rVV10, in Cartesian Å, and without its 80 deepest atoms.", "cell": [[10.798, 0.0, 0.0], [0.674, 11.272, 0.0], [0.0, 0.0, 28.0]], "added": ["Cl 7.60 6.14 16.31", "H 9.81 6.04 15.97", "H 7.59 4.91 15.90", "Cl 11.07 5.84 15.75", "Cl 4.23 7.41 15.71", "H 0.71 8.07 15.62", "H 3.24 8.23 15.61", "Cl 1.07 9.32 15.52", "Cl 8.02 2.72 15.28", "H 7.01 2.57 14.48", "Cl 2.33 1.02 14.14", "Cl 2.95 4.28 13.69", "Cl 8.36 10.01 12.93", "Cl 8.87 6.99 12.88", "Cl 6.31 5.26 12.87", "Cl 10.61 3.50 12.87", "Cl 10.25 0.37 12.82", "Cl 5.58 2.11 12.81", "Cl 4.46 9.68 12.76", "Cl 2.14 7.34 12.76", "H 10.69 9.03 11.89", "H 8.52 1.44 11.87", "H 6.76 8.27 11.83", "H 2.66 10.49 11.82", "H 3.96 4.03 11.82", "H 8.15 4.60 11.81", "H 4.00 6.87 11.81", "H 5.85 0.02 11.80", "H 10.98 5.97 11.79", "H 2.66 5.34 10.48"], "others": ["Al 1.89 2.63 12.87", "O 2.20 2.27 11.17", "O 8.28 2.02 11.11", "O 11.20 9.17 11.06", "O 4.61 6.99 11.04", "O 8.74 4.66 11.02", "O 2.41 10.97 11.00", "O 6.58 8.74 10.99", "O 10.83 6.44 10.96", "O 4.12 4.41 10.94", "O 6.30 0.14 10.94", "Al 5.67 5.42 10.81", "Al 8.12 9.94 10.78", "Al 11.35 11.14 10.77", "Al 6.41 2.10 10.75", "Al 8.94 6.59 10.75", "Al 4.73 8.90 10.74", "Al 1.51 7.68 10.72", "Al 9.84 3.18 10.70", "Al 3.18 0.95 10.54", "O 6.40 3.80 10.05", "O 10.57 1.56 10.04", "O 9.57 10.82 10.04", "O 7.15 6.32 10.04", "O 8.86 8.32 10.03", "O 2.98 8.58 10.00", "O 4.69 1.81 9.98", "O 4.65 10.59 9.96", "O 0.42 4.02 9.95", "O 2.29 6.08 9.94", "Al 1.35 2.55 9.39", "Al 4.46 3.56 9.30", "Al 7.86 4.62 9.25", "Al 10.33 9.12 9.25", "Al 0.43 5.64 9.25", "Al 8.75 1.24 9.25", "Al 7.02 7.99 9.24", "Al 2.80 10.24 9.22", "Al 5.48 0.10 9.21", "Al 3.79 6.91 9.21", "O 0.64 7.66 8.95", "O 0.99 10.35 8.94", "O 9.37 5.85 8.94", "O 8.91 3.13 8.93", "O 6.94 1.34 8.93", "O 7.23 9.90 8.91", "O 5.20 8.14 8.91", "O 2.31 0.90 8.91", "O 4.82 5.45 8.90", "O 2.76 3.54 8.79", "O 5.27 3.24 7.58", "O 9.71 9.56 7.57", "O 9.45 0.96 7.57", "O 7.28 5.05 7.56", "O 7.71 7.73 7.56", "O 0.66 2.79 7.56", "O 3.11 7.32 7.55", "O 3.51 9.99 7.55", "O 1.10 5.48 7.55", "O 4.84 0.55 7.55", "Al 9.66 2.90 7.23", "Al 8.80 6.26 7.22", "Al 1.28 7.40 7.22", "Al 6.35 1.79 7.22", "Al 11.21 10.79 7.21", "Al 5.46 5.14 7.21", "Al 7.90 9.66 7.20", "Al 3.02 0.67 7.20", "Al 2.17 3.99 7.19", "Al 4.61 8.54 7.18"]}, "run_times": ["r²SCAN+rVV10 relaxation of the starting surface in our DFT code, with other functionals' single points (150 atoms): 1,498 s on 16 vCPUs (Intel Xeon).", "r²SCAN+rVV10 relaxations of a gas in our DFT code, with other functionals' single points, 3 runs (2 to 4 atoms): 64 to 800 s each on 8 vCPUs (AMD EPYC).", "relaxations with the treatment undone, on the learned potential PET-MAD-S (1.6): 48 s on 16 vCPUs (AMD EPYC 9755).", "HSE06 single points in our DFT code, from r²SCAN+rVV10's states (150 atoms): 586 s on 32 vCPUs (Intel Xeon).", "basin hopping on the learned potentials PET-MAD-XS and PET-MAD-S (1.6), 2 runs (180 atoms): 8,177 to 12,676 s each on 16 vCPUs (AMD EPYC).", "r²SCAN+rVV10 relaxations of a coverage's candidates in our DFT code, with other functionals' single points, 4 runs (180 atoms): 906 to 5,746 s each on 16 vCPUs (AMD EPYC 9755, Intel Xeon).", "relaxations with a learned potential, and not DFT, 5 runs (180 atoms): 2 to 5 s each on one shared H100.", "r²SCAN+rVV10 relaxations of the surfaces that products leave behind, in our DFT code, with other functionals' single points (177 atoms): 3,493 s on 16 vCPUs (AMD EPYC 9755).", "HSE06 single points in our DFT code, from r²SCAN+rVV10's states (180 atoms): 93 s on one H100."]}